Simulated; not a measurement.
{"formula": "WMo2Te6", "space_group": "P3m1", "property": "Pockels effect", "method": {"name": "r²SCAN perturbation theory for χ⁽²⁾, the Raman tensors and the Born charges, and r²SCAN+rVV10 finite displacements for the vibrations at Γ, in a clamped cell at 0 K and at low optical frequency", "program": "The DFT code, with our own scripts for combining those by Veithen, Gonze and Ghosez's formula", "known_error": "In our tests on three crystals whose gaps in r²SCAN are under 1.5 eV, CdSe's r was 0.9 times the measured one, GaAs's 1.4 times, and CuCl's had the wrong sign."}, "notes": ["r is in Voigt's notation, with x along a and z along c. Symmetry gives the entries that aren't listed, and all change sign in the inverted crystal.", "Each largest value is over all polarisations of the light and directions of the field. The field's sense, which isn't given, is the one that makes r positive, and its parts' signs follow that.", "A field E changes the refractive index n by −n³rE/2.", "The values leave out spin–orbit coupling.", "The remaining notes are on the crystal's structure and ground state.", "Without spin–orbit coupling, a narrow gap in r²SCAN+rVV10 of a compound of Sb, Te, Hg or Tl can be too wide as well as too narrow.", "With spin–orbit coupling a gap in r²SCAN+rVV10 is usually too narrow, so it needn't be nearer the real one than the gap without."], "caution": "Some of these results are doubtful; see the notes after them.", "values": {"largest_r_pm_per_V": 0.36, "largest_n3r_pm_per_V": 8.76, "largest_n3r_over_the_permittivity_along_the_field_pm_per_V": 0.93, "of_the_largest_r": {"light_polarised": "along c", "field": "along c", "electrons_part_pm_per_V": 0.31, "ions_part_pm_per_V": 0.05, "clamped_permittivity_along_the_field": 7.04, "vibrations_that_give_most": [{"frequency_cm-1": 26, "part_pm_per_V": 0.06, "kinetic_energy": "65% on Te, 23% on W and 13% on Mo"}]}, "of_the_largest_n3r": {"light_polarised": "at θ = 86° from z and φ = 30° from x", "field": "at θ = 83° from z and φ = 30° from x", "refractive_index": 4.195, "r_pm_per_V": 0.12, "electrons_part_pm_per_V": 0.09, "ions_part_pm_per_V": 0.03, "vibrations_that_give_most": [{"frequency_cm-1": 238, "part_pm_per_V": -0.03, "kinetic_energy": "73% on Mo and 27% on Te"}, {"frequency_cm-1": 238, "part_pm_per_V": 0.03, "kinetic_energy": "73% on Mo and 27% on Te"}]}, "r_pm_per_V": {"r33": 0.36, "r22": 0.11, "r51": -0.03, "r13": -0.02}, "electrons_parts_pm_per_V": {"r33": 0.31, "r22": 0.09, "r51": -0.04, "r13": -0.01}, "ions_parts_pm_per_V": {"r33": 0.05, "r22": 0.03, "r51": 0.0, "r13": 0.0}, "refractive_indices_for_light_polarised": {"across c": 4.214, "along c": 2.63}}, "structure": {"cell": {"a": 3.54, "c": 22.029}, "sites": [["W", "1a", 0, 0, 0], ["Mo", "1a", 0, 0, 0.3557], ["Mo", "1b", "1/3", "2/3", 0.6777], ["Te", "1a", 0, 0, 0.5962], ["Te", "1a", 0, 0, 0.7592], ["Te", "1b", "1/3", "2/3", 0.0816], ["Te", "1b", "1/3", "2/3", 0.2743], ["Te", "1b", "1/3", "2/3", 0.4372], ["Te", "1b", "1/3", "2/3", 0.9183]], "relaxed_in": "r²SCAN+rVV10", "starting_structure": "a calculated one from the Alexandria database"}, "ground_state": {"method": "r²SCAN+rVV10", "program": "dft", "energy_above_hull_meV_per_atom": 22, "magnetic_order": "none"}, "notes_on_the_results": {"notes": ["The electrons' response keeps r²SCAN's own gap, which is about 1.1 eV on its k-mesh, though a mesh can miss the band edges. The cell is clamped, as above its acoustic resonances, so the part that a piezoelectric strain adds is left out.", "The ratio of n³r to the clamped permittivity along the field is largest for about the same light and field as r.", "The k-points, the basis and the real-space grids leave an error of up to about 31% of the largest entry of χ⁽²⁾ or of the Raman tensors. That is the program's own bound, whose part from the k-points was 2 to 25 times the true error in our tests.", "The remaining notes are on the crystal's structure and ground state.", "In a separate calculation of its elastic constants at 0 K, a strain lowered the structure's energy, so it came out mechanically unstable. These values are for it undistorted."]}, "run_times": {"this_property": ["r²SCAN DFPT Raman tensors and χ⁽²⁾ with their ground state, 2 runs (9 atoms): 13 min (162 k-points, 200-point k-mesh for the field's response in a reduced basis) and 40 min (49 k-points, 288-point k-mesh for the field's response in a reduced basis) on 16 vCPUs.", "r²SCAN+rVV10 finite-difference Γ-point phonons with their ground state (9 atoms, 144 k-points): 71 s on 16 vCPUs (AMD EPYC).", "r²SCAN DFPT permittivity and Born charges with their ground state (9 atoms, 144 k-points, further k-points of its own for the field's response): 34 s on 16 vCPUs (AMD EPYC).", "Together these used 15 vCPU-hours."]}}